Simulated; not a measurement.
{"formula": "C12H24Ca2N6NiO24", "space_group": "P-1", "property": "refractive index and optical absorption", "method": {"name": "r²SCAN+U+rVV10 by independent particles, moved to HSE06's gap, without excitons, local fields, phonons or spin–orbit coupling", "program": "dft", "known_error": "We have no test on magnets, and in our tests on 54 other crystals with direct gaps over 1.2 eV, it missed the refractive index measured below the gap by 3% on average."}, "notes": ["In a magnet one shift for all transitions is crude, and those within an ion's own shell, which colour many such crystals, are missing. Local fields would lower the index and the absorption most for light polarised perpendicular to its chains.", "The onsets share the error of HSE06's gap. In our tests on 44 magnetic insulators of 3d metals, HSE06 missed the measured gap, mostly an edge of absorption, by 0.7 eV on average, and was usually too wide.", "Coordinates of k are in the reciprocal axes of the conventional cell.", "The remaining notes are on the crystal's structure and ground state.", "In our tests on oxides of divalent Mn or Ni, the gap in r²SCAN with a U was mostly too narrow, by up to 1.8 eV.", "r²SCAN+U+rVV10 can choose the wrong magnetic order, or give one to a crystal that really has none."], "caution": "Some of these results are doubtful; see the notes after them.", "structure": {"cell": {"a": 6.5, "b": 7.725, "c": 13.454, "alpha": 79.62, "beta": 84.42, "gamma": 77.01}, "sites": [["Ca", "2i", 0.1435, 0.3392, 0.4061], ["Ni", "1a", 0, 0, 0], ["C", "2i", 0.0338, 0.9418, 0.2112], ["C", "2i", 0.1534, 0.1328, 0.8045], ["C", "2i", 0.2188, 0.2439, 0.617], ["C", "2i", 0.2652, 0.2221, 0.7264], ["C", "2i", 0.3593, 0.1906, 0.9192], ["C", "2i", 0.4661, 0.2847, 0.8404], ["O", "2i", -0.0034, 0.4717, 0.11], ["O", "2i", 0.0569, 0.665, 0.7363], ["O", "2i", 0.09, 0.9186, 0.3002], ["O", "2i", 0.1038, 0.3904, 0.5797], ["O", "2i", 0.1207, 0.019, 0.1336], ["O", "2i", 0.1504, 0.8069, 0.5147], ["O", "2i", 0.1757, 0.5007, 0.2323], ["O", "2i", 0.2048, 0.751, 1.0039], ["O", "2i", 0.3063, 0.1231, 0.5658], ["O", "2i", 0.3627, 0.1025, 0.3318], ["O", "2i", 0.3938, 0.7224, 0.8244], ["O", "2i", 0.4562, 0.44, 0.4047], ["N", "2i", 0.0391, 0.4369, 0.1997], ["N", "2i", 0.2032, 0.1184, 0.9003], ["N", "2i", 0.418, 0.3008, 0.7448], ["H", "2i", 0.142, 0.8361, 0.4415], ["H", "2i", 0.1382, 0.6485, 0.0259], ["H", "2i", 0.1893, 0.9088, 0.5355], ["H", "2i", 0.2774, 0.737, 0.9367], ["H", "2i", 0.2753, 0.0257, 0.311], ["H", "2i", 0.2841, 0.703, 0.7857], ["H", "2i", 0.3949, 0.1782, 0.9975], ["H", "2i", 0.4116, 0.6503, 0.1452], ["H", "2i", 0.4765, 0.023, 0.3714], ["H", "2i", 0.4185, 0.616, 0.5583], ["H", "2i", 0.4972, 0.5329, 0.3504], ["H", "2i", 0.4898, 0.7795, 0.7761]], "relaxed_in": "r²SCAN+U+rVV10 (U = 2.4 eV on Ni)", "starting_structure": "a measured one from the Crystallography Open Database"}, "values": {"refractive_index_at_long_wavelengths": 1.65, "electronic_permittivity": 2.74, "refractive_index_at_589_nm": 1.68, "refractive_index_at_589_nm_by_polarisation": {"at 44° from b": 1.52, "at 39° from a": 1.74, "at 18° from c": 1.78}, "birefringence_at_long_wavelengths": 0.24, "birefringence_at_589_nm": 0.263, "abbe_number": 31, "onset_of_direct_absorption_at_1_per_μm_eV": 4.15, "onset_above_band_gap_eV": 0.31, "onset_of_direct_absorption_at_10_per_μm_eV": 4.88, "direct_absorption_at_589_nm_per_μm": 0, "efficiency_of_an_ideal_solar_cell_0.5_μm_thick_by_direct_absorption_percent": 0.0}, "ground_state": {"method": "r²SCAN+U+rVV10", "program": "dft", "energy_above_hull_meV_per_atom": 239, "magnetic_order": "ferromagnetic", "kind_of_order_is_decided_in_this_method": false}, "notes_on_the_results": {"notes": ["Every transition is moved up by 1.20 eV, which makes the least direct gap 3.84 eV, as in HSE06. That is also its band gap.", "The transition across r²SCAN+U+rVV10's least direct gap, at the zone-boundary point k = (0, 0.5, 0), is forbidden or nearly so: its Kane energy 2|p|²/m is under 0.01 eV. The first transition at that point whose mean Kane energy is 1 eV or more lies 1.21 eV higher.", "Direct absorption that is under 1 per μm, but can still matter in a thick piece, begins at the least direct gap of 3.84 eV.", "Some polarisation reaches 1 per μm at 3.85 eV, but from 4.22 to 4.57 eV none does, and only at 4.66 eV do they all. The first polarisation lies at 48° from a and the last nearly perpendicular to the ac plane, 41° apart. In between, the strongest absorption falls back to 0.00 per μm, at 4.41 eV.", "Up to 11 eV, the mean ε₂, smoothed by 0.1 eV, has peaks of 1.6 at 5.1 eV, 1.8 at 5.9 eV, 2.0 at 7.0 eV and 1.6 at 8.1 eV.", "A weaker band lies below the main absorption, and the onset at 1 per μm may be either's.", "The remaining notes are on the crystal's structure and ground state.", "Its volume ends 6% smaller than in the measured structure from which it began. The calculation leaves out thermal and zero-point expansion.", "The magnetic order is undecided, since the lowest states are too close to rank with confidence."]}, "run_times": {"this_property": ["HSE06 single point with band energies (69 atoms, 18 k-points, bands at 8 k-points, spin-polarised): 2.5 min on 32 vCPUs (Intel Xeon).", "r²SCAN+U+rVV10 single point with independent-particle optics (69 atoms, 80 k-points, 319 bands, k·p interpolation between the k-points, spin-polarised): 5.3 min on 16 vCPUs (Intel Xeon).", "r²SCAN+U+rVV10 single point with independent-particle optics (69 atoms, 80 k-points, 1 k-point for the optics, 110 empty bands, spin-polarised): 9.4 min on 16 vCPUs (Intel Xeon).", "Together these used 5.2 vCPU-hours."]}}